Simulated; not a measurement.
{"formula": "YbRhIn", "space_group": "Pnma", "property": "electric field gradients and quadrupole couplings", "method": {"name": "r²SCAN", "program": "dft", "known_error": "In our tests on 74 crystals, 83 quadrupole couplings of various elements lay typically 10% from the measured ones, and within 25% four times in five, though small ones can be far off."}, "notes": ["The gradients are for atoms at rest. Vzz is the tensor's principal value of largest size. A coupling is the size of eQVzz/h, for the isotope's tabulated quadrupole moment Q (Stone, IAEA, INDC(NDS)-0833, 2021).", "Spin–orbit coupling is left out, which can move the gradients at and beside Yb and In. In our tests it moved some heavy elements' by next to nothing, and Bi's in Bi₂Se₃ by over half.", "The remaining notes are on the crystal's structure and ground state.", "r²SCAN binds trivalent Yb too weakly, by about 0.6 eV for each Yb atom beyond its usual error, and divalent YbCl₂ by 0.4, in our tests against measurement. It also puts Yb's filled 4f levels too high, which narrows the gap of a compound of divalent Yb or closes it."], "caution": "Some of these results are doubtful; see the notes after them.", "values": {"sites": {"Yb": {"Vzz_1e21_V_per_m2": null}, "Rh": {"Vzz_1e21_V_per_m2": 4.75, "asymmetry": 0.93}, "In": {"Vzz_1e21_V_per_m2": -8.35, "asymmetry": 0.3, "Vzz_axis": "at 32° to its shortest bond (to Rh)", "isotope": "115In", "quadrupole_coupling_size_MHz": 156, "highest_NQR_line_MHz": 25.8}}}, "structure": {"cell": {"a": 7.108, "b": 4.236, "c": 8.371}, "sites": [["Yb", "4c", 0.0309, 0.25, 0.1762], ["Rh", "4c", 0.2623, 0.25, 0.8724], ["In", "4c", 0.147, 0.25, 0.563]], "relaxed_in": "r²SCAN", "starting_structure": "a measured one from the Crystallography Open Database"}, "ground_state": {"method": "r²SCAN", "program": "dft", "energy_above_hull_meV_per_atom": 0, "magnetic_order": "none"}, "notes_on_the_results": {"notes": ["In 10²¹ V/m², Vzz comes out as +7.11 (asymmetry 0.05) at Yb. That isn't given as a value, since the f shell may be partly filled, and this calculation can't be relied on for which of its orbitals are filled.", "By Löwdin's projections, In's p orbital along the axis of Vzz holds 0.75 electrons, and the two across it 0.65 each on average. These counts move charge from anions to cations, so they compare only between sites with like neighbours, and to about 0.03 electron. In our tests an imbalance of under 0.2 electron followed the gradient poorly.", "At Rh, a coarser mesh of k-points may change the gradient by up to a quarter, or by 0.04 × 10²¹ V/m² where it is small.", "Where the asymmetry is near 1, Vzz's sign and axis say little.", "The remaining notes are on the crystal's structure and ground state.", "Learned potentials relaxed some other structures of this formula and put them higher, and DFT didn't calculate them, so one may still be lower.", "Spin–orbit coupling takes the ground state's density of states at the Fermi level from 0.96 to 2.04 per eV per atom. So large a change may come from a sharp peak, and is then unreliable."]}, "run_times": {"this_property": ["r²SCAN single point with electric field gradients, 2 runs (12 atoms): 21 s (360 k-points) and 36 s (756 k-points) on 16 vCPUs (AMD EPYC).", "r²SCAN single point (12 atoms, 360 k-points): 28 s on 16 vCPUs (AMD EPYC).", "Together these used 23 vCPU-minutes."]}}